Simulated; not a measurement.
{"formula": "Co4SnSb12", "space_group": "Im-3", "property": "plasma frequency and Fermi velocity", "method": {"name": "r²SCAN", "program": "The DFT code and BoltzTraP2 26.3.1", "known_error": "In our tests on 28 metals, its plasma frequencies missed the measured ones by 13% in the median and were mostly too high, most of all in the magnets Fe and FeSn, at 1.7 and 2.6 times the measured."}, "notes": ["BoltzTraP2 interpolated the bands from 211 irreducible k-points. The sums over the Fermi surface are at 300 K, without spin–orbit coupling. The plasma frequency is Drude's, unscreened. All electrons are taken to have one mean free path λ, which isn't calculated. Correlations that make electrons heavier are left out.", "The remaining notes are on the crystal's structure and ground state.", "r²SCAN puts the magnetic metals Cr, Fe and Co too low in energy beside many of their compounds, so one that has been made can seem unstable, most of all where that element is among its competing phases. r²SCAN puts grey tin, the reference for Sn, about 0.1 eV per atom too far below white tin, the metal (against the real difference in Mehl et al., arXiv:2010.07168). So a metal's formation energy can be about 0.1 eV too high for each Sn atom, as our fit to measured intermetallics also finds, with a wide scatter. That changes its energy above the hull only where elemental Sn is a competing phase."], "values": {"plasma_frequency_eV": 2.88, "rms_fermi_velocity_1e5_m_per_s": 4.36, "resistivity_times_mean_free_path_1e-16_ohm_m2": 28.2}, "structure": {"cell": {"a": 9.137}, "sites": [["Co", "8c", 0.25, 0.25, 0.25], ["Sn", "2a", 0, 0, 0], ["Sb", "24g", 0, 0.1583, 0.3324]], "relaxed_in": "r²SCAN", "starting_structure": "a calculated one from the Materials Project"}, "ground_state": {"method": "r²SCAN", "program": "dft", "energy_above_hull_meV_per_atom": 86, "magnetic_order": "none"}, "run_times": {"this_property": ["r²SCAN single point with band energies (17 atoms, 5×5×5 k-mesh, bands at 18 k-points): 19 s on 4 vCPUs (AMD EPYC).", "r²SCAN single point with band energies, 6 runs (17 atoms, 5×5×5 k-mesh): from 11 s (bands at 37 k-points) to 38 s (bands at 320 k-points) on 16 vCPUs (AMD EPYC), summing to 2.7 min.", "BoltzTraP2, band interpolation and Boltzmann transport, 4 runs (17 atoms, 7 bands): from 2 s (37 irreducible k-points) to 4 s (211 irreducible k-points) on 4 vCPUs (AMD EPYC), summing to 12 s.", "Together these used 46 vCPU-minutes."]}}